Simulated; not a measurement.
{"formula": "BaCaZn17", "space_group": "R3m", "property": "optical response and colour of a metal", "method": {"name": "r²SCAN", "program": "dft", "known_error": "In our tests on 21 metals, its reflectance near 633 nm missed the measured one by 4 percentage points in the median, but by 19 to 28 in copper, TiN and AuAl₂, and in an earlier test by 38 in VN."}, "notes": ["The spectrum is that of independent particles, without local fields or spin–orbit coupling. The free electrons' damping isn't calculated, but taken as 0.1 eV. The transitions between bands are smeared by 0.1 eV, and their lifetimes, which would smooth peaks and dips, are left out.", "A reflectance is a flat surface's at normal incidence, and the colour is that of its mirror reflection in daylight. They and ε are means over polarisations. The film is free-standing and has that mean ε, and the sunlight is AM1.5G. The sphere is far smaller than the wavelength, and a value for a range is a mean over photon energy.", "The lowest plasmon is taken as the first energy at which ε₁ rises through zero with an ε₂ under 2, or under 5 if that zero is sharp. The strongest peak of energy loss can lie far higher. Over 8 eV ε₁ often grazes zero, so the plasmon can be many eV wide, and another zero could have counted. Its energy hasn't been tested against measurement."], "structure": {"cell": {"a": 9.088, "c": 13.269}, "sites": [["Ba", "3a", 0, 0, 0.001], ["Ca", "3a", 0, 0, 0.322], ["Zn", "3a", 0, 0, 0.5591], ["Zn", "3a", 0, 0, 0.7551], ["Zn", "9b", 0.1682, 0.8318, 0.15], ["Zn", "9b", 0.1666, 0.8334, 0.4927], ["Zn", "9b", 0.1686, 0.8314, 0.8379], ["Zn", "18c", 0.0465, 0.3773, 0.3263]], "relaxed_in": "r²SCAN", "starting_structure": "a calculated one from the Alexandria database"}, "values": {"unscreened_plasma_energy_of_free_electrons_eV": 4.07, "polarisation_of_plasmon_and_onset": "none, as they are those of the mean ε", "lowest_plasmon_eV": 11.53, "interband_onset_eV": null, "reflectance_percent": {"450 nm": 73, "550 nm": 72, "633 nm": 69, "650 nm": 69}, "permittivity_at_633_nm": {"ε1": -14, "ε2": 34}, "interband_ε2": {"0.5 eV": 141, "0.75 eV": 77, "1 eV": 46, "1.25 eV": 36, "1.5 eV": 37, "2 eV": 34, "3 eV": 13, "5 eV": 3.7}, "plasmonic_quality_−ε1/ε2_at_633_nm": 0.39, "colour_CIELAB": {"L*": 88, "a*": -1, "b*": -1, "C*": 1}, "sunlight_absorbed_by_an_opaque_piece_percent": 27, "daylight_through_a_10_nm_film_percent": 13, "width_of_hyperbolic_range_eV": 0.0, "absorption_of_a_small_sphere_in_water_um2_per_um3": {"400 to 700 nm": 9.2, "700 to 1350 nm": 3.4}, "mean_interband_ε2_from_800_to_2500_nm": 59}, "ground_state": {"method": "r²SCAN", "program": "dft", "energy_above_hull_meV_per_atom": 63, "magnetic_order": "none"}, "notes_on_the_results": {"notes": ["With the transitions between bands, the lowest plasmon lies at 11.53 eV, where the mean ε₁ rises through zero and ε₂, with the free electrons' part, is 0.74.", "The mean ε₂ of the transitions between bands is already over 1 at 0.3 eV, the lowest energy that is looked at, so no onset is given. A clear window, in which it stays under 1 just above the plasmon, is looked for only where the plasmon lies under 5 eV.", "The absorption of a small sphere of it in water has no strong, clear peak between 0.5 and 5 eV, but rises to 110 μm² per μm³ by 5 eV. The sphere's plasmon needs ε₁ near −3.5 and a small ε₂."]}, "run_times": {"this_property": ["r²SCAN single point with independent-particle optics (19 atoms, 200 k-points, 217 bands, k·p interpolation between the k-points): 3.2 min on 4 vCPUs (AMD EPYC)."]}}